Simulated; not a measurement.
{"formula": "Rh2GeAs", "space_group": "Pmc2_1", "property": "Bader charges", "method": {"name": "r²SCAN, with Bader's analysis of the density", "program": "our DFT code", "known_error": "In our tests on over 100 crystals, our DFT code's and VASP's mean charges of an element differed by 0.01 e in the median, and by about 0.3 e at most, in perchlorates, where our DFT code's match a calculation with all the electrons."}, "notes": ["Sites are numbered by element in the order of the structure's list, and are given only where an element's atoms differ by 0.05 e or more.", "A Bader charge is not an oxidation state: in a salt it's usually smaller, and in an alloy it also counts how the atoms share the space.", "Our own script averages the atoms' charges, and gives any maximum of the density on a bond between two like atoms of a non-metal or metalloid to those atoms.", "Electrons between the atoms, as in an electride, count as an atom's unless the density has a maximum there."], "values": {"mean_charges_e": {"Rh": -0.26, "Ge": 0.46, "As": 0.07}, "charges_of_unlike_sites_e": {"Rh1": -0.2, "Rh2": -0.33}, "mean_basin_volumes_Å3": {"Rh": 15.9, "Ge": 13.8, "As": 15.7}}, "structure": {"cell": {"a": 3.578, "b": 6.174, "c": 5.553}, "sites": [["Rh", "2a", 0, 0.0481, 0.0008], ["Rh", "2b", 0.5, 0.4507, 0], ["Ge", "2a", 0, 0.3349, 0.3045], ["As", "2b", 0.5, 0.1715, 0.6893]], "relaxed_in": "r²SCAN", "starting_structure": "a calculated one from the Open Quantum Materials Database"}, "ground_state": {"method": "r²SCAN", "program": "our DFT code", "energy_above_hull_meV_per_atom": 0, "magnetic_order": "none"}, "run_times": {"this_property": ["Our DFT code, r²SCAN single point with Bader charges (8 atoms, 672 k-points): 93 s on 4 vCPUs (Intel Xeon)."]}}